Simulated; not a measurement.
{"formula": "HfNb3C2As2", "space_group": "P3m1", "property": "relaxed structure and formation energy", "method": {"name": "r²SCAN", "program": "dft", "known_error": "On compounds other than oxides and halides in our tests, it missed measured formation enthalpies by 0.06 eV per atom and volumes by 1.6% on average. Its competing phases and elements may have used one too. Put on one zero, their energies agreed within 0.13 meV per atom in nine of ten, but about one magnetic run in fifty ended in another state."}, "notes": ["A learned potential took the relaxation's first steps, and DFT finished it. No distortion of lower symmetry was looked for, except any that an order of spins or orbitals brings, so the crystal may be unstable against one.", "The values with spin–orbit coupling rest on a further run, with no atom moved. All the others leave it out.", "The hull is built from a list of measured and predicted phases of these elements, in the same method. Most of those were relaxed by a learned potential and then loosely by DFT, which in a few left the potential's cell as it was.", "In our tests the cohesive energies of 22 transition metals missed by 0.4 eV per atom on average, and a compound carries its elements' errors in proportion.", "The states at the Fermi level are averaged over about 0.1 eV.", "A label such as Nb1 counts that element's sites, in the structure's order.", "Our list of phases has no other structure of this formula, so none was compared."], "structure": {"cell": {"a": 3.356, "c": 12.029}, "sites": [["Hf", "1a", 0, 0, 0], ["Nb", "1a", 0, 0, 0.3118], ["Nb", "1b", "1/3", "2/3", 0.4985], ["Nb", "1b", "1/3", "2/3", 0.8038], ["C", "1c", "2/3", "1/3", 0.4057], ["C", "1c", "2/3", "1/3", 0.9006], ["As", "1a", 0, 0, 0.6523], ["As", "1b", "1/3", "2/3", 0.161]], "relaxed_in": "r²SCAN", "before_relaxation": {"source": "a calculated one from the Open Quantum Materials Database", "space_group": "P3m1", "cell": {"a": 3.356, "c": 12.173}, "sites": [["Hf", "1a", 0, 0, 0], ["Nb", "1a", 0, 0, 0.3115], ["Nb", "1b", "1/3", "2/3", 0.4986], ["Nb", "1b", "1/3", "2/3", 0.8049], ["C", "1c", "2/3", "1/3", 0.4054], ["C", "1c", "2/3", "1/3", 0.9014], ["As", "1a", 0, 0, 0.6525], ["As", "1b", "1/3", "2/3", 0.1609]]}}, "values": {"formation_energy_eV_per_atom": -0.855, "energy_above_hull_meV_per_atom": 4, "cohesive_energy_eV_per_atom": 6.68, "band_gap_eV": 0.0, "states_at_fermi_level_per_eV_per_atom": 0.24, "unenhanced_sommerfeld_coefficient_mJ_per_K2_per_mol_of_atoms": 0.57, "density_g_per_cm3": 8.93, "volume_Å3_per_atom": 14.67, "magnetic_order": "none", "formation_energy_with_spin_orbit_eV_per_atom": -0.856, "band_gap_with_spin_orbit_eV": 0.0, "states_at_fermi_level_with_spin_orbit_per_eV_per_atom": 0.24, "dimensions_of_bonding": 3, "is_polar": true, "nearest_neighbours_Å": {"Nb–C": 2.24, "Hf–C": 2.28, "Nb–As": 2.65}, "neighbours": {"Hf": "3 C at 2.28 Å, 3 As at 2.74 Å, 3 Nb at 3.05 Å and 6 Hf at 3.36 Å [HfC₃As₃ octahedron, angles 76 to 95°]", "Nb1 and Nb2": "3 C at 2.24 Å, 3 As at 2.65 to 2.68 Å and 9 Nb (3 at 2.97 and 6 at 3.36 Å) [NbC₃As₃ octahedron, angles 78 to 97°]", "Nb3": "3 C at 2.26 Å, 3 As at 2.66 Å, 3 Hf at 3.05 Å and 6 Nb at 3.36 Å [NbC₃As₃ octahedron, angles 78 to 96°]", "C1": "6 Nb at 2.24 Å", "C2": "3 Nb at 2.26 Å and 3 Hf at 2.28 Å", "As1": "6 Nb (3 at 2.66 and 3 at 2.68 Å)", "As2": "3 Nb at 2.65 Å and 3 Hf at 2.74 Å"}, "lowest_mixture_of_other_formulas": [{"formula": "Nb3CAs2", "space_group": "P6_3/mmc", "share_of_atoms": 0.643, "formation_energy_eV_per_atom": -0.782, "structure_is_from": "our own calculations"}, {"formula": "Hf5NbC6", "space_group": "C2/m", "share_of_atoms": 0.214, "formation_energy_eV_per_atom": -1.027, "structure_is_from": "Alexandria"}, {"formula": "HfNbCAs", "space_group": "P-3m1", "share_of_atoms": 0.143, "formation_energy_eV_per_atom": -0.956, "structure_is_from": "OQMD"}], "energy_above_that_mixture_meV_per_atom": 4}, "notes_on_the_results": {"notes": ["Through its 3 C and 3 As, Hf shares a face with 1 Nb, edges with 6 Hf and 3 Nb, and corners with 9 Nb. Through its 3 C and 3 As, Nb1 shares a face with 1 Hf, edges with 9 Nb, and corners with 6 Hf and 3 Nb (Nb–C–Nb 180°). Through its 3 C and 3 As, Nb2 shares a face with 1 Nb, edges with 9 Nb, and corners with 9 Nb (Nb–C/As–Nb 137 to 180°). Through its 3 C and 3 As, Nb3 shares a face with 1 Nb, edges with 3 Hf and 6 Nb, and corners with 3 Hf and 6 Nb (Nb–As–Nb 137°).", "The formation energy is relative to hcp Hf, bcc Nb, graphite and black As (not its usual form).", "No lower state came from starting with parallel spins."]}, "run_times": {"relaxation_and_ground_state": ["The learned potential PET-MAD, first guess at the structure, which DFT may not use (8 atoms): 10 s on 4 vCPUs (AMD EPYC).", "r²SCAN single point, 5 runs (8 atoms): from 11 s (324 k-points, light settings) to 26 s (900 k-points) on 4 vCPUs (AMD EPYC), summing to 82 s.", "r²SCAN relaxation (8 atoms, 363 k-points, 5 steps): 22 s on 4 vCPUs (AMD EPYC).", "r²SCAN relaxation (8 atoms, 900 k-points, 4 steps): 13 s on 16 vCPUs (AMD EPYC).", "r²SCAN single point with band energies (8 atoms, 576 k-points, bands at 230 k-points): 13 s on 16 vCPUs (AMD EPYC).", "r²SCAN single point with density of states (8 atoms, 225 k-points, 1,800-point k-mesh for the density of states): 22 s on 4 vCPUs (AMD EPYC).", "r²SCAN+SOC single point with density of states (8 atoms, 225 k-points, 1,800-point k-mesh for the density of states): 31 s on 16 vCPUs (AMD EPYC).", "Together these used 24 vCPU-minutes."]}}